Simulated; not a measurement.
{"formula": "CaB2C2", "space_group": "I4/mcm", "property": "point defect", "of": {"defect": "Al on C's site"}, "method": {"name": "HSE06 supercell at one k-point, with the atoms held where r²SCAN left them after a search in PBEsol, and corrected for its size", "program": "VASP 6.6.1, with our DFT code for the band gap and the permittivities, and pydefect 0.10.1 for the correction", "known_error": "Only two deep acceptors' levels were checked, which were 0.06 and 0.13 eV deeper than measured."}, "notes": ["Charges from +3 to −1 were calculated, in a supercell of 80 atoms whose images lie 10.6 Å apart. There, at one mean-value k-point, away from Γ, VASP relaxed 14 defect structures with PBEsol, and then, with r²SCAN, the best at each charge that the defect held. A relaxation stops, often at its first step in the second functional, once it is predicted to gain under 4 meV more in the first or 8 meV in the second, and that gain is counted. One that runs out of steps may have up to 50 meV left. The size correction (after Kumagai and Oba) uses a static permittivity of 16 to 20 by axis."], "caution": "Some of these results are doubtful; see the notes after them.", "structure": {"cell": {"a": 5.346, "c": 7.391}, "sites": [["Ca", "4a", 0, 0, 0.25], ["B", "8h", 0.1385, 0.6385, 0], ["C", "8h", 0.3404, 0.8404, 0]], "relaxed_in": "r²SCAN", "starting_structure": "a calculated one from the Materials Project"}, "values": {"host_band_gap_eV": 1.0, "stable_charges": null, "transition_levels": [{"charges": "+3/+2", "above_valence_band_eV": null, "below_conduction_band_eV": null}, {"charges": "+2/+1", "above_valence_band_eV": null, "below_conduction_band_eV": null}, {"charges": "+1/0", "above_valence_band_eV": null, "below_conduction_band_eV": null}]}, "ground_state": {"method": "r²SCAN", "program": "our DFT code", "energy_above_hull_meV_per_atom": 0, "magnetic_order": "none"}, "notes_on_the_results": {"notes": ["VASP then ran HSE06 on three of the defect's structures and on the perfect cell, with the atoms held. Those are the states that were stable in r²SCAN or might become so, and the hybrid hasn't tested any other charge. The valence-band top is the perfect cell's highest level, moved by r²SCAN's step from its k-point to the true top, and the gap of 1.0 eV is HSE06's by our DFT code.", "As the Fermi level rises through the gap, the defect's charge seems to go from +3 to +2, then +1, then 0. (+3/+2) isn't settled: at a charge of +2, its electron might trap itself in so polar a crystal, and no distortion that would trap it was calculated. (+2/+1) isn't settled: at a charge of +2, its electron might trap itself in so polar a crystal, and no distortion that would trap it was calculated. (+1/0) isn't settled: at a charge of +1, a further electron may well be held like the one before it, but this method can't show by how much. It isn't known whether the defect can turn negative.", "Counting from the valence-band top, the study from r²SCAN's energies, in the same gap, has (+3/+2) not settled; (+2/+1) not settled; (+1/0) not settled. Not all of that study's levels are settled.", "At a charge of +3, it has 2 C at 2.08 Å and 3 B at 2.08 to 2.44 Å, where C had 3 B at 1.53 to 1.60 Å, and lies 0.9 Å off the site, and one B atom has moved 1.6 Å away from the defect's site.", "These further numbers aren't settled. By HSE06's own states, at +3, +1 and 0, (+1/0) lies 0.03 eV inside the conduction band. The energy of so spread an electron depends on the cell. At its one k-point, the perfect crystal's lowest empty level lies 0.49 eV above the conduction-band bottom, and the electron gains up to 0.15 eV by exchange with itself.", "No charge more positive than +3 was calculated, though it may reach one, so a level may be missing. Only the nearest neighbours are listed, so longer bonds may be left out.", "The remaining notes are on the crystal's structure and ground state.", "At its size, the gap in r²SCAN is typically 20 to 40% too narrow, by our tests, and can be under half the real one."]}, "run_times": {"this_property": ["Our DFT code, r²SCAN single point (10 atoms, 5×5×5 k-mesh): 6 s on 4 vCPUs (AMD EPYC).", "Our DFT code, HSE06 single point with band energies (10 atoms, 5×5×5 k-mesh, bands at 6 k-points): 40 s on 16 vCPUs (AMD EPYC).", "Our DFT code, r²SCAN single point with band energies (10 atoms, 6×6×6 k-mesh, bands at 4 k-points): 8 s on 4 vCPUs (AMD EPYC).", "Our DFT code, r²SCAN DFPT Γ-point phonons, permittivity and Born charges with their ground state (10 atoms, 192 k-points, 9×9×9 k-mesh for the density and further k-points of its own for the field's response): 22 s on 16 vCPUs (AMD EPYC).", "pydefect, finite-size charge corrections, 18 runs: 2 to 3 s each on 4 vCPUs, summing to 39 s.", "Its runs, timed or not, include those on the perfect crystal, and the semilocal search for the defect's structures."]}}